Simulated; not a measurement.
{"formula": "YMg14Cu", "space_group": "Amm2", "property": "relaxed structure and formation energy", "method": {"name": "r²SCAN", "program": "dft", "known_error": "On alloys and other crystals with few anions or none in our tests, it missed measured formation enthalpies by 0.05 eV per atom and volumes by 1.5% on average. Its competing phases and elements may have used any of our builds. Put on one zero, their energies agreed within 0.13 meV per atom in nine of ten, but about one magnetic run in fifty ended in another state."}, "notes": ["A learned potential took the relaxation's first steps, and DFT finished it. No distortion of lower symmetry was looked for, except any that an order of spins or orbitals brings, so the crystal may be unstable against one.", "The hull is built from a list of measured and predicted phases of these elements, in the same method. Most of those were relaxed by a learned potential and then loosely by DFT, which in a few left the potential's cell as it was.", "In our tests the cohesive energies of 22 transition metals missed by 0.4 eV per atom on average, and a compound carries its elements' errors in proportion.", "The states at the Fermi level are averaged over about 0.1 eV.", "A label such as Mg1 counts that element's sites, in the structure's order.", "The formation energy is relative to hcp Y (ferromagnetic in r²SCAN, unlike the real metal; the moments lower that metal by about 40 meV per Y atom), hcp Mg and fcc Cu.", "The relaxed crystal is itself among the listed phases, one from the Materials Project."], "caution": "Some of these results are doubtful; see the notes after them.", "structure": {"cell": {"a": 10.144, "b": 6.186, "c": 11.463}, "sites": [["Y", "2a", 0, 0, 0], ["Mg", "2b", 0.5, 0, 0.0199], ["Mg", "2b", 0.5, 0, 0.5161], ["Mg", "4c", 0.2153, 0, 0.3739], ["Mg", "4c", 0.2609, 0, 0.8531], ["Mg", "4d", 0, 0.2386, 0.7482], ["Mg", "4e", 0.5, 0.2437, 0.2681], ["Mg", "8f", 0.2491, 0.249, 0.6081], ["Cu", "2a", 0, 0, 0.5413]], "relaxed_in": "r²SCAN", "before_relaxation": {"source": "a calculated one from the Alexandria database", "space_group": "Amm2", "cell": {"a": 10.201, "b": 6.219, "c": 11.465}, "sites": [["Y", "2a", 0, 0, 0], ["Mg", "2b", 0.5, 0, 0.0186], ["Mg", "2b", 0.5, 0, 0.5144], ["Mg", "4c", 0.2153, 0, 0.3712], ["Mg", "4c", 0.2598, 0, 0.8514], ["Mg", "4d", 0, 0.239, 0.7477], ["Mg", "4e", 0.5, 0.2436, 0.2673], ["Mg", "8f", 0.2486, 0.2491, 0.606], ["Cu", "2a", 0, 0, 0.5381]]}}, "values": {"formation_energy_eV_per_atom": 0.016, "energy_above_hull_meV_per_atom": 63, "cohesive_energy_eV_per_atom": 1.98, "band_gap_eV": 0.0, "states_at_fermi_level_per_eV_per_atom": 0.42, "unenhanced_sommerfeld_coefficient_mJ_per_K2_per_mol_of_atoms": 0.98, "density_g_per_cm3": 2.28, "volume_Å3_per_atom": 22.48, "magnetic_order": "none", "dimensions_of_bonding": 3, "is_polar": true, "nearest_neighbours_Å": {"Mg–Cu": 2.79, "Mg–Mg": 2.95, "Y–Cu": 3.13}, "neighbours": {"Y": "2 Cu at 3.13 Å and 10 Mg at 3.14 to 3.27 Å [anticuboctahedron]", "Mg1": "12 Mg at 3.09 to 3.29 Å [anticuboctahedron]", "Mg2 and Mg6": "12 Mg at 3.01 to 3.48 Å [anticuboctahedron]", "Mg3": "1 Cu at 2.91 Å and 11 Mg at 3.08 to 3.48 Å [anticuboctahedron]", "Mg4": "11 Mg at 3.06 to 3.31 Å and 1 Y at 3.14 Å [anticuboctahedron]", "Mg5": "1 Cu at 2.79 Å, 8 Mg at 2.95 to 3.26 Å and 2 Y at 3.24 and 3.27 Å", "Mg7": "10 Mg at 2.99 to 3.44 Å, 1 Cu at 3.06 Å and 1 Y at 3.21 Å [anticuboctahedron]", "Cu": "8 Mg (2 at 2.79, 2 at 2.91 and 4 at 3.06 Å) and 2 Y at 3.13 Å"}, "lowest_mixture_of_other_formulas": [{"formula": "Mg", "share_of_atoms": 0.675}, {"formula": "Y5Mg16Cu5", "space_group": "Cmcm", "share_of_atoms": 0.325, "formation_energy_eV_per_atom": -0.143, "structure_is_from": "the Materials Project"}], "energy_above_that_mixture_meV_per_atom": 63}, "notes_on_the_results": {"notes": ["Learned potentials relaxed some other structures of this formula and put them higher, and DFT didn't calculate them, so one may still be lower. The nearest is in space group P-6m2, and is estimated to lie about 15 meV per atom higher.", "No moments survive from a start with parallel spins."]}, "run_times": {"relaxation_and_ground_state": ["The learned potential PET-MAD, first guess at the structure, which DFT may not use (16 atoms): 13 s on 4 vCPUs (AMD EPYC).", "r²SCAN single point, 2 runs (16 atoms): 20 s (32 k-points, spin-polarised) and 21 s (108 k-points, light settings) on 4 vCPUs (Intel Xeon).", "r²SCAN single point, 2 runs (16 atoms): 17 s (108 k-points, spin-polarised, light settings) and 19 s (648 k-points) on 16 vCPUs.", "r²SCAN relaxation (16 atoms, 120 k-points, 4 steps): 16 s on 16 vCPUs (Intel Xeon).", "r²SCAN single point with band energies (16 atoms, 120 k-points, bands at 134 k-points): 17 s on 16 vCPUs (AMD EPYC).", "Together these used 22 vCPU-minutes."]}}